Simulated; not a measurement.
{"formula": "Y8SbTe4Se3", "space_group": "R-3m", "property": "Mössbauer parameters", "of": {"nucleus": "121Sb"}, "method": {"name": "r²SCAN+rVV10", "program": "dft", "known_error": "In our tests its isomer shifts missed 16 measured ones by 0.5 mm/s on average, and its quadrupole couplings missed 83 measured ones of various elements, three of them Sb's, by 10% in the median."}, "notes": ["The parameters are for atoms at rest. Velocities are for the γ ray of 37.13 keV. The coupling is eQVzz, for the ground level's tabulated quadrupole moment Q of −543 mb (Stone, IAEA, INDC(NDS)-0833, 2021).", "The isomer shift is against InSb, from the density at the nucleus by a straight line that is fitted to the measured shifts of 16 sites. In our tests that line put InSb itself at +0.47 mm/s, and not at zero. How well it ranks similar crystals hasn't been tested.", "Spin–orbit coupling is left out, which can move the gradients at and beside Sb and Te. In our tests it moved some heavy elements' by next to nothing, and Bi's in Bi₂Se₃ by over half."], "caution": "Some of these results are doubtful; see the notes after them.", "structure": {"cell": {"a": 8.442, "c": 21.067}, "sites": [["Y", "6c", 0, 0, 0.2618], ["Y", "18h", 0.161, 0.839, 0.5928], ["Sb", "3a", 0, 0, 0], ["Te", "3b", 0, 0, 0.5], ["Te", "9d", 0.5, 0, 0.5], ["Se", "9e", 0.5, 0, 0]], "relaxed_in": "r²SCAN+rVV10", "starting_structure": "a calculated one from the Alexandria database"}, "values": {"sites": {"Sb": {"isomer_shift_mm_per_s": 1.76, "quadrupole_coupling_mm_per_s": 0.26, "Vzz_1e21_V_per_m2": -0.6, "asymmetry": 0, "Vzz_axis": "along c"}}}, "ground_state": {"method": "r²SCAN+rVV10", "program": "dft", "energy_above_hull_meV_per_atom": 40, "magnetic_order": "none"}, "notes_on_the_results": {"notes": ["At Sb, a coarser mesh of k-points changes the quadrupole coupling by 0.02 mm/s.", "By Löwdin's projections, Sb's valence shell holds 1.46 s and 3.97 p electrons, of which the p orbital along the axis of Vzz holds 1.34 electrons, and the two across it 1.32 each on average. These counts move charge from anions to cations, so they compare only between sites with like neighbours, and to about 0.03 electron. In our tests an imbalance of under 0.2 electron followed the gradient poorly. In a few test crystals an s electron was worth about −19 mm/s of shift, and a p electron +1."]}, "run_times": {"this_property": ["r²SCAN+rVV10 single point with electric field gradients, 2 runs (16 atoms): 19 s (6×6×6 k-mesh) and 20 s (432 k-points) on 16 vCPUs (Intel Xeon).", "r²SCAN+rVV10 single point (16 atoms, 8×8×8 k-mesh): 26 s on 16 vCPUs (AMD EPYC).", "Together these used 17 vCPU-minutes."]}}